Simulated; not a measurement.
{"formula": "Ti3GaN", "space_group": "P4/mbm", "property": "magnetic ground state among collinear orders", "method": {"name": "r²SCAN", "program": "dft", "known_error": "On metals with no moment on V to Ni or in an f shell in our tests, it told rightly whether a magnet has a net moment or is an antiferromagnet in 4 of 7, gave moments to 7 of 18 that have no magnetic order, and made weak magnets' moments several times too large. Its competing phases and elements may have used any of our builds. Put on one zero, their energies agreed within 0.13 meV per atom in nine of ten, but about one magnetic run in fifty ended in another state."}, "notes": ["The moments are spins alone, and a site's is that within a sphere whose radius is about 0.4 of its atom's shortest bond.", "A label such as Ti1 counts that element's sites, in the structure's order.", "The polarisation is averaged over about 0.1 eV."], "caution": "Some of these results are doubtful; see the notes after them.", "values": {"magnetic_order": "ferromagnetic", "kind_of_order_is_decided_in_this_method": false, "net_moment_μB_per_formula_unit": 0.39, "magnetisation_T": 0.066, "site_moments_μB": {"Ti1": 0.16, "Ti2": 0.05}, "spin_polarisation_at_fermi_level_percent": 9, "list_of_orders": [{"order": "parallel spins (0.1 μB on Ti)", "energy_meV_per_magnetic_atom": 0}, {"order": "spins opposed in all of the Ti1–Ti1 pairs at 4.27 Å", "energy_meV_per_magnetic_atom": 2.4}, {"order": "no moments", "energy_meV_per_magnetic_atom": 3.0}]}, "structure": {"cell": {"a": 5.655, "c": 4.273}, "sites": [["Ti", "2a", 0, 0, 0], ["Ti", "4h", 0.2043, 0.7043, 0.5], ["Ga", "2d", 0, 0.5, 0], ["N", "2b", 0, 0, 0.5]], "relaxed_in": "r²SCAN", "starting_structure": "a calculated one from the Open Quantum Materials Database"}, "ground_state": {"method": "r²SCAN", "program": "dft", "energy_above_hull_meV_per_atom": 75}, "notes_on_the_results": {"notes": ["By their coarse meshes of k-points, the list's energies can be several meV off.", "The crystal lies 75 meV per atom above another structure of this formula, one from OQMD in space group Cmcm.", "The magnetic order is undecided, since the lowest states are too close to rank with confidence. One of them has opposed spins and no net moment, and the values are for another. The pairs that N bridges at over 140° are Ti–N–Ti at 4.27 Å (180°). DFT often gives a metal weak moments that the real one lacks, so this one's may not be real.", "No state is clearly lower than this one, of those found from nine collinear starts. The list's distances and energies, per magnetic atom, are from rougher runs with fewer k-points, on the structure relaxed from parallel spins. With the full k-points, and relaxed only where that promised a gain, the best other state lies 3.0 meV per magnetic atom higher. One rougher run, whose opposed spins are slight within the atomic spheres, ended 1.6 meV per magnetic atom above parallel spins, and isn't counted among the other states. The atoms that count as magnetic here are 1/3 of the Ti."]}}